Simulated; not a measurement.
{"formula": "Ti4GeTe8", "space_group": "R3m", "property": "orbital make-up of the electronic states", "method": {"name": "r²SCAN+rVV10, with Löwdin's projections of the states", "program": "our DFT code", "known_error": "In our tests on 61 crystals, our DFT code and VASP agreed within 0.05 eV on a centre and 1 point on a share nine times in ten, but another choice of orbitals often changes a share by 10 to 60% of itself, and typically moves a centre by 0.1 eV, or by 0.3 for an early metal's d and 0.7 for a metal's p."}, "notes": ["Our DFT code projects the states on free atoms' orbitals, made orthogonal by Löwdin's method, and our own script averages over energy, so counts and shares are approximate.", "A shell's centre is the mean energy of the middle 80% of its filled states, over all its element's atoms, and its marks are the means around their 10% and 90% points. Its count includes its share of the bonds, so a formally empty shell has one too.", "Energies are from the Fermi level, and states are counted down to −17 eV. A shell may have gaps between its marks, so its centre is a mean and needn't be a level. Weight in a distant band can pull a mark far out, and the centre too.", "Densities of states are of both spins, and are converged to about 5%, except beside narrow peaks and in dips. Those at the Fermi level are averaged over about 0.1 eV, so beside a steep edge they take in its tail.", "The rest of the states lies in shells that aren't named, such as most elements' outer s, or in no orbital, as between the atoms. Most metals' empty p shells aren't projected on, so their neighbours' counts and shares take in part of that weight.", "These states are calculated without spin–orbit coupling, which would split Te 5p.", "The remaining notes are on the crystal's structure and ground state.", "r²SCAN+rVV10 can give a metal moments that are too large, or that the real one lacks, and can choose the wrong order."], "caution": "The crystal's structure or ground state is in some doubt; see the notes after the results.", "values": {"filled_shells": {"Ti 3d": {"electrons_per_atom": 2.8, "centre_eV": -1.83, "lower_mark_eV": -5.1, "upper_mark_eV": -0.2}, "Ge 4s": {"electrons_per_atom": 1.6, "centre_eV": -9.11, "lower_mark_eV": -12.8, "upper_mark_eV": -3.8}, "Ge 4p": {"electrons_per_atom": 2.4, "centre_eV": null, "lower_mark_eV": null, "upper_mark_eV": -1.4}, "Te 5s": {"electrons_per_atom": 1.8, "centre_eV": -11.33, "lower_mark_eV": -12.4, "upper_mark_eV": -8.3}, "Te 5p": {"electrons_per_atom": 4.4, "centre_eV": -2.87, "lower_mark_eV": -4.9, "upper_mark_eV": -1.3}}, "states_at_the_fermi_level_per_eV_per_atom": 0.39, "mean_states_per_eV_per_atom_in_ranges_from_the_fermi_level": {"−1.5 to 0 eV": 0.51, "−0.3 to 0 eV": 0.72, "0 to 0.3 eV": 0.26, "0 to 1.5 eV": 0.67}, "shares_at_the_fermi_level_percent": {"Ti 3d": 74, "Te 5p": 15, "Ge 4p": 4, "Ge 4s": 3, "Te 5s": 2, "the rest": 3}, "states_at_the_fermi_level_per_eV_per_atom_of_its_element": {"Ti 3d": 0.92, "Ge 4s": 0.13, "Ge 4p": 0.18, "Te 5s": 0.011, "Te 5p": 0.097}}, "structure": {"cell": {"a": 7.95, "c": 19.599}, "sites": [["Ti", "3a", 0, 0, 0], ["Ti", "9b", 0.1382, 0.8618, 0.8485], ["Ge", "3a", 0, 0, 0.3808], ["Te", "3a", 0, 0, 0.2438], ["Te", "3a", 0, 0, 0.7513], ["Te", "9b", 0.1537, 0.8463, 0.0998], ["Te", "9b", 0.1612, 0.8388, 0.5983]], "relaxed_in": "r²SCAN+rVV10", "starting_structure": "a calculated one from the Open Quantum Materials Database"}, "ground_state": {"method": "r²SCAN+rVV10", "program": "our DFT code", "energy_above_hull_meV_per_atom": 69, "magnetic_order": "antiferromagnetic"}, "notes_on_the_results": {"notes": ["Part of Ge 4p lies far down, among the s bands, which pull its lower mark down to −11.5 eV, and can pull its centre too, which comes out at −4.62 eV, so neither is given as a value.", "Within 1.5 eV of the Fermi level the density of states, per eV and atom and averaged over about 0.1 eV, is highest (1.33) at the lower end of that range. Within 1.5 eV of the Fermi level it is lowest (0.22) at −0.75 eV.", "The remaining notes are on the crystal's structure and ground state.", "The crystal's relaxation began in space group F-43m with 13 atoms in the primitive cell, and didn't keep that symmetry.", "The pattern of the opposed spins is in doubt, since the order that was lowest in rougher runs seems to lack a change of structure by which the ground state gained."]}, "run_times": {"this_property": ["Our DFT code, r²SCAN+rVV10 single point with density of states (26 atoms, 6×6×6 k-mesh, 10×10×10 k-mesh for the density of states, spin-polarised): 4.4 min on 16 vCPUs (AMD EPYC)."]}}